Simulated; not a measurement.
{"formula": "Ti5GeSb3", "space_group": "P6_3/mcm", "property": "optical response and colour of a metal", "method": {"name": "r²SCAN", "program": "dft", "known_error": "In our tests on 21 metals, its reflectance near 633 nm missed the measured one by 4 percentage points in the median, but by 19 to 28 in copper, TiN and AuAl₂, and in an earlier test by 38 in VN."}, "notes": ["The spectrum is that of independent particles, without local fields or spin–orbit coupling. The free electrons' damping isn't calculated, but taken as 0.1 eV. The transitions between bands are smeared by 0.1 eV, and their lifetimes, which would smooth peaks and dips, are left out.", "A reflectance is a flat surface's at normal incidence, and the colour is that of its mirror reflection in daylight. They and ε are means over polarisations. The film is free-standing and has that mean ε, and the sunlight is AM1.5G. The sphere is far smaller than the wavelength, and a value for a range is a mean over photon energy. The dip is the lowest clear local minimum from 390 to 750 nm, and its place is only rough.", "The lowest plasmon is taken as the first energy at which ε₁ rises through zero with an ε₂ under 2, or under 5 if that zero is sharp. The strongest peak of energy loss can lie far higher. Over 8 eV ε₁ often grazes zero, so the plasmon can be many eV wide, and another zero could have counted. Its energy hasn't been tested against measurement."], "structure": {"cell": {"a": 8.216, "c": 5.517}, "sites": [["Ti", "4d", "1/3", "2/3", 0], ["Ti", "6g", 0.2655, 0, 0.25], ["Ge", "2b", 0, 0, 0], ["Sb", "6g", 0.6062, 0, 0.25]], "relaxed_in": "r²SCAN", "starting_structure": "a guess, made by putting other elements into another crystal's structure, and relaxing or resizing it with learned potentials"}, "values": {"unscreened_plasma_energy_of_free_electrons_eV": 2.35, "least_unscreened_plasma_energy_over_polarisations_eV": 2.15, "polarisation_of_plasmon_and_onset": "along c", "lowest_plasmon_eV": 17.99, "interband_onset_eV": null, "reflectance_percent": {"450 nm": 46, "550 nm": 44, "633 nm": 48, "650 nm": 48}, "permittivity_at_633_nm": {"ε1": 2.7, "ε2": 16}, "dip_in_reflectance": {"wavelength_nm": 400, "reflectance_percent": 42}, "interband_ε2": {"0.5 eV": 68, "0.75 eV": 57, "1 eV": 46, "1.25 eV": 30, "1.5 eV": 21, "2 eV": 16, "3 eV": 13, "5 eV": 11}, "colour_CIELAB": {"L*": 73, "a*": 2, "b*": 0, "C*": 2}, "sunlight_absorbed_by_an_opaque_piece_percent": 45, "daylight_through_a_10_nm_film_percent": 29, "width_of_hyperbolic_range_eV": 0.0, "absorption_of_a_small_sphere_in_water_um2_per_um3": {"400 to 700 nm": 15, "700 to 1350 nm": 5.8}, "mean_interband_ε2_from_800_to_2500_nm": 43}, "ground_state": {"method": "r²SCAN", "program": "dft", "energy_above_hull_meV_per_atom": 0, "magnetic_order": "none"}, "notes_on_the_results": {"notes": ["The free electrons' plasma energy is 2.35 eV (2.1 across c and 2.7 along c). The plasmon is given for light polarised along c, where the crystal conducts best. That polarisation's ε₁ first rises through zero at 0.42 eV, but with an ε₂ of 87 that is too damped to count as a plasmon. The lowest zero that is sharp, or has little loss, is the plasmon at 17.99 eV.", "For light polarised along c, the ε₂ of the transitions between bands is already over 1 at 0.3 eV, the lowest energy that is looked at, so no onset is given. A clear window, in which it stays under 1 just above the plasmon, is looked for only where the plasmon lies under 5 eV.", "The absorption of a small sphere of it in water has no strong, clear peak between 0.5 and 5 eV, but rises to 42 μm² per μm³ by 5 eV. The sphere's plasmon needs ε₁ near −3.5 and a small ε₂.", "From 4.69 eV to 5.42 eV, ε₁ is negative for one polarisation and positive for another, and that is the widest of several such stretches. But to count as hyperbolic it has to be larger in size than ε₂ in both, and no such range is 0.05 eV wide. Within that stretch it comes nearest at 5.16 eV, where ε is 1.9 + 12i across c and −1.7 + 11i along c."]}, "run_times": {"this_property": ["r²SCAN single point with independent-particle optics (18 atoms, 216 k-points, 266 bands, k·p interpolation between the k-points): 3.1 min on 4 vCPUs (Intel Xeon)."]}}